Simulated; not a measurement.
{"formula": "ScIr3Si7", "space_group": "R-3c", "property": "Raman spectrum", "method": {"name": "harmonic modes at Γ, from force constants by perturbation theory in r²SCAN", "program": "The DFT code, with our own scripts for the modes and their symmetries", "known_error": "In our tests on 8 metals, half of 23 measured Raman lines were met within 2.1%, but three were 13 to 15% off."}, "notes": ["Only a few kinds of bond are examined in naming a mode's motion, so it may also stretch others.", "The lines' areas aren't calculated.", "The k-points can move a metal's low modes far: in our tests a denser mesh raised one by half in one metal, and made a large imaginary one real in another.", "The values leave out spin–orbit coupling."], "caution": "Some of these results are doubtful; see the notes after them.", "structure": {"cell": {"a": 7.522, "c": 19.907}, "sites": [["Sc", "6b", 0, 0, 0], ["Ir", "18e", 0.3238, 0, 0.25], ["Si", "6a", 0, 0, 0.25], ["Si", "36f", 0.0119, 0.2011, 0.1376]], "relaxed_in": "r²SCAN", "starting_structure": "a measured one from the Crystallography Open Database"}, "values": {"lines_allowed_by_symmetry": 14, "strongest_line_cm-1": null, "strongest_line_percent_of_area": null, "strongest_line_efficiency_1e-9_per_cm_per_sr": null, "total_efficiency_1e-9_per_cm_per_sr": null, "lines": [{"frequency_cm-1": 124, "symmetry": "Eg", "kinetic_energy_and_motion": "Ir 95%"}, {"frequency_cm-1": 141, "symmetry": "Eg", "kinetic_energy_and_motion": "Ir 82%, Si 18%"}, {"frequency_cm-1": 155, "symmetry": "A1g", "kinetic_energy_and_motion": "Ir 95%"}, {"frequency_cm-1": 164, "symmetry": "Eg", "kinetic_energy_and_motion": "Ir 85%, Si 15%"}, {"frequency_cm-1": 189, "symmetry": "Eg", "kinetic_energy_and_motion": "Si 75%, Ir 25%"}, {"frequency_cm-1": 222, "symmetry": "Eg", "kinetic_energy_and_motion": "Si 98%; stretches Si–Si"}, {"frequency_cm-1": 296, "symmetry": "A1g", "kinetic_energy_and_motion": "Si 100%; stretches Ir–Si and Si–Si"}, {"frequency_cm-1": 317, "symmetry": "Eg", "kinetic_energy_and_motion": "Si 98%; stretches Ir–Si"}, {"frequency_cm-1": 334, "symmetry": "Eg", "kinetic_energy_and_motion": "Si 97%; stretches Ir–Si"}, {"frequency_cm-1": 367, "symmetry": "A1g", "kinetic_energy_and_motion": "Si 100%; stretches Si–Si"}, {"frequency_cm-1": 371, "symmetry": "Eg", "kinetic_energy_and_motion": "Si 96%; stretches Ir–Si"}, {"frequency_cm-1": 397, "symmetry": "A1g", "kinetic_energy_and_motion": "Si 96%; stretches Ir–Si and Si–Si"}, {"frequency_cm-1": 423, "symmetry": "Eg", "kinetic_energy_and_motion": "Si 96%; stretches Ir–Si and Si–Si"}, {"frequency_cm-1": 454, "symmetry": "Eg", "kinetic_energy_and_motion": "Si 99%; stretches Si–Si and Ir–Si"}], "optical_modes_by_where_symmetry_allows_them": {"Raman": "4A1g + 10Eg", "infrared": "6A2u + 11Eu", "neither Raman nor infrared": "5A1u + 6A2g"}}, "ground_state": {"method": "r²SCAN", "program": "dft", "energy_above_hull_meV_per_atom": 0, "magnetic_order": "none"}, "notes_on_the_results": {"notes": ["In r²SCAN the crystal has no gap, so any laser would be in resonance.", "A separate calculation of its harmonic spectrum, by frozen waves, found no imaginary mode at its own wavevectors."]}, "run_times": {"this_property": ["r²SCAN DFPT Γ-point phonons with their ground state (22 atoms, 320 k-points): 53 min on 16 vCPUs (Intel Xeon)."]}}